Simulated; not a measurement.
{"formula": "C11H8N4O7", "space_group": "P-1", "property": "effective masses", "method": {"name": "r²SCAN+rVV10 without spin–orbit coupling or phonons, as the bare bands' conductivity masses, averaged over each edge's carriers at 300 K", "program": "The DFT code and BoltzTraP2 26.3.1"}, "notes": ["A carrier's mass is the harmonic mean over directions.", "The distance to the next band is the least at one k-point, among the states within 0.1 eV of the edge.", "A density-of-states mass gives the effective density of states at 300 K, and can lie under the conductivity mass where a band isn't parabolic.", "Values are capped at 50 mₑ. A heavier mass is only rough, and the interpolation's noise can make it far too light.", "Coordinates of k are in the reciprocal axes of the conventional cell.", "The remaining notes are on the crystal's structure and ground state.", "In a crystal of molecules, the gap in r²SCAN+rVV10 was typically 35 to 45% narrower than by G₀W₀ in our tests."], "caution": "The crystal's structure or ground state is in some doubt; see the notes after the results.", "values": {"electron_mass_mₑ": 8.5, "electron_masses_by_direction_mₑ": {"at 4° from the normal to the ac plane": 4.9, "at 3° from the normal to the ab plane": 9.4, "at 3° from a": 25}, "electron_density_of_states_mass_mₑ": 5.3, "effective_density_of_conduction_states_at_300_K_per_cm3": 3.1e+20, "conduction_bottom_at": "zone-boundary point k = (0, 0.5, −0.5)", "distance_to_the_next_conduction_band_eV": 0.05, "hole_mass_mₑ": 5.7, "hole_masses_by_direction_mₑ": {"along a": 2.0, "at 21° from the normal to the ab plane": "over 50", "at 21° from b": "over 50"}, "hole_density_of_states_mass_mₑ": 7.9, "effective_density_of_valence_states_at_300_K_per_cm3": 5.5e+20, "valence_top_at": "zone-boundary point k = (0.5, 0, 0)", "distance_to_the_next_valence_band_eV": 0.47}, "structure": {"cell": {"a": 6.71, "b": 8.948, "c": 10.059, "alpha": 89.94, "beta": 80.42, "gamma": 87.72}, "sites": [["C", "2i", 0.0044, 0.1543, 0.2484], ["C", "2i", 0.0399, 0.2532, 0.1405], ["C", "2i", 0.0883, 0.0096, 0.2389], ["C", "2i", 0.1505, 0.2023, 0.0212], ["C", "2i", 0.2043, 0.961, 0.1201], ["C", "2i", 0.2404, 0.0515, 0.9985], ["C", "2i", 0.2844, 0.3573, 0.4885], ["C", "2i", 0.33, 0.2044, 0.486], ["C", "2i", 0.3376, 0.4418, 0.3727], ["C", "2i", 0.4287, 0.1393, 0.3678], ["C", "2i", 0.4382, 0.372, 0.2571], ["H", "2i", 0.0232, 0.6332, 0.8508], ["H", "2i", 0.0679, 0.9363, 0.3252], ["H", "2i", 0.2076, 0.4099, 0.5806], ["H", "2i", 0.2873, 0.1366, 0.5742], ["H", "2i", 0.3031, 0.5607, 0.372], ["H", "2i", 0.467, 0.021, 0.3548], ["H", "2i", 0.4437, 0.8307, 0.8276], ["H", "2i", 0.487, 0.4293, 0.1633], ["O", "2i", 0.1576, 0.8881, 0.5367], ["O", "2i", 0.1675, 0.6623, 0.6149], ["O", "2i", 0.169, 0.2656, 0.7978], ["O", "2i", 0.2081, 0.4394, 0.9405], ["O", "2i", 0.3233, 0.7625, 0.2325], ["O", "2i", 0.3444, 0.0109, 0.8897], ["O", "2i", 0.3566, 0.7461, 0.0156], ["N", "2i", 0.114, 0.7957, 0.627], ["N", "2i", 0.1789, 0.3094, 0.9118], ["N", "2i", 0.3003, 0.814, 0.1228], ["N", "2i", 0.4814, 0.2241, 0.2584]], "relaxed_in": "r²SCAN+rVV10", "starting_structure": "a measured one from the Crystallography Open Database"}, "ground_state": {"method": "r²SCAN+rVV10", "program": "dft", "energy_above_hull_meV_per_atom": 529, "magnetic_order": "none"}, "notes_on_the_results": {"notes": ["Holes, whose edge lies at the zone-boundary point k = (0.5, 0, 0): 1.96 mₑ along a, 86 at 21° from the normal to the ab plane and 320 at 21° from b, with a harmonic mean of 5.70. Their density-of-states mass, with all bands and valleys, is 7.86 mₑ. At the edge's own wavevector, the next band lies 0.59 eV lower. Among the states within 0.1 eV of the edge, that vertical distance falls to about 0.47 eV.", "The remaining notes are on the crystal's structure and ground state.", "Its volume ends 8% smaller and its cell's a ends 7% shorter than in the measured structure from which it began. The calculation leaves out thermal and zero-point expansion."], "on_the_method": {"known_error": "We have no test on crystals of molecules or on bands as narrow as its electrons' and holes', whose masses depend strongly on the functional, and whose real carriers often hop as small polarons."}}, "run_times": {"this_property": ["r²SCAN+rVV10 single point with band energies, 5 runs (60 atoms, 18 k-points): from 8 s (bands at 1 k-point) to 99 s (bands at 320 k-points) on 16 vCPUs (Intel Xeon), summing to 4.5 min.", "BoltzTraP2, band interpolation and Boltzmann transport (60 atoms, 7 bands, 296 irreducible k-points): 4 s on 4 vCPUs (AMD EPYC).", "Together these used 72 vCPU-minutes."]}}